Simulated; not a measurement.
{"formula": "CoNb2O6", "space_group": "C2/m", "property": "band gap", "method": {"name": "HSE06, without phonons or spin–orbit coupling", "program": "dft", "known_error": "In our tests on 44 magnetic insulators of 3d metals, HSE06 missed the measured gap, mostly an edge of absorption, by 0.7 eV on average, and was usually too wide."}, "notes": ["Whether the gap is direct is judged in the zone of the magnetic cell, which is twice as large as the crystal's primitive cell and folds its bands.", "Excitations within a partly filled d shell can absorb light far below this gap.", "The remaining notes are on the crystal's structure and ground state.", "r²SCAN+U can choose the wrong magnetic order, or give one to a crystal that really has none."], "structure": {"cell": {"a": 9.842, "b": 3.75, "c": 6.615, "beta": 115.06}, "sites": [["Co", "2a", 0, 0, 0], ["Nb", "4i", 0.1838, 0, 0.6492], ["O", "4i", 0.0166, 0, 0.71], ["O", "4i", 0.3034, 0, 0.4316], ["O", "4i", 0.3492, 0, 0.9092]], "relaxed_in": "r²SCAN+U (U = 2.3 eV on Co)", "starting_structure": "a calculated one from the Alexandria database"}, "values": {"band_gap_eV": 4.16, "gap_type": "indirect, but nearly direct", "least_direct_gap_eV": 4.17, "sizes_of_the_largest_moments_within_atomic_spheres_μB": {"Co": 2.61}}, "ground_state": {"method": "r²SCAN+U", "program": "dft", "energy_above_hull_meV_per_atom": 63, "band_gap_eV": 3.31, "magnetic_order": "antiferromagnetic"}, "notes_on_the_results": {"notes": ["The remaining notes are on the crystal's structure and ground state.", "The crystal lies 63 meV per atom above another structure of this formula, a measured one (COD 8103680) in space group Pbcn."]}, "run_times": {"this_property": ["HSE06 single point with band energies (18 atoms, 25 k-points, bands at 9 k-points, spin-polarised): 20 s on 16 vCPUs (AMD EPYC)."]}}